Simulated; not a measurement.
{"formula": "IrCu2Zn8", "space_group": "Immm", "property": "Bader charges", "method": {"name": "r²SCAN, with Bader's analysis of the density", "program": "our DFT code", "known_error": "In our tests on over 100 crystals, our DFT code's and VASP's mean charges of an element differed by 0.01 e in the median, and by about 0.3 e at most, in perchlorates, where our DFT code's match a calculation with all the electrons."}, "notes": ["Sites are numbered by element in the order of the structure's list, and are given only where an element's atoms differ by 0.05 e or more.", "A Bader charge is not an oxidation state: in a salt it's usually smaller, and in an alloy it also counts how the atoms share the space.", "Our own script averages the atoms' charges, and gives any maximum of the density on a bond between two like atoms of a non-metal or metalloid to those atoms.", "Electrons between the atoms, as in an electride, count as an atom's unless the density has a maximum there.", "The values leave out spin–orbit coupling."], "structure": {"cell": {"a": 4.013, "b": 6.59, "c": 11.365}, "sites": [["Ir", "2a", 0, 0, 0], ["Cu", "4i", 0, 0, 0.2995], ["Zn", "4h", 0, 0.2012, 0.5], ["Zn", "4j", 0.5, 0, 0.154], ["Zn", "8l", 0, 0.2905, 0.1502]], "relaxed_in": "r²SCAN", "starting_structure": "a calculated one from the Alexandria database"}, "values": {"mean_charges_e": {"Ir": -1.14, "Cu": -0.31, "Zn": 0.22}, "charges_of_unlike_sites_e": {"Zn1": 0.22, "Zn2": 0.29, "Zn3": 0.18}, "mean_basin_volumes_Å3": {"Ir": 20.1, "Cu": 13.5, "Zn": 12.9}}, "ground_state": {"method": "r²SCAN", "program": "our DFT code", "energy_above_hull_meV_per_atom": 40, "magnetic_order": "none"}, "run_times": {"this_property": ["Our DFT code, r²SCAN single point with Bader charges (11 atoms, 648 k-points): 56 s on 4 vCPUs (AMD EPYC)."]}}